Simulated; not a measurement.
{"formula": "Zr", "space_group": "P6_3/mmc", "property": "relaxed structure and ground state", "method": {"name": "BEEF-vdW", "program": "VASP 6.6.1", "in_general": "The crystal is relaxed with density functional theory in VASP, a plane-wave PAW code, using BEEF-vdW, a nonlocal van der Waals functional that was trained on molecules, solids and surfaces, with spin. DFT starts from a learned potential's guess (PET-MAD or PET-OMat) where that lies near the starting structure, and from the starting structure too where the guess goes far. A few collinear magnetic orders are tried wherever a moment survives, and the relaxation keeps the starting symmetry unless such an order lowers it. All this is at 0 K, for perfectly ordered crystals, without zero-point energy, spin–orbit coupling or a Hubbard U. VASP gives the energies, forces and stresses, and our own optimiser moves the atoms and the cell, with the stress corrected for the finite cutoff."}, "structure": {"cell": {"a": 3.237, "c": 5.176}, "sites": [["Zr", "2c", "1/3", "2/3", 0.25]], "relaxed_in": "BEEF-vdW", "starting_structure": "a measured one from the Crystallography Open Database", "before_relaxation": {"space_group": "P6_3/mmc", "cell": {"a": 3.232, "c": 5.147}, "sites": [["Zr", "2c", "1/3", "2/3", 0.25]]}}, "values": {"volume_Å3_per_atom": 23.48, "density_g_per_cm3": 6.45, "formation_energy_eV_per_atom": 0.0, "band_gap_eV": 0.0, "magnetic_order": "none"}, "measured": ["Measured at an unlisted temperature: a = 3.232 Å and c = 5.147 Å (Wyckoff, Crystal Structures, volume 1, 1963; COD 9008523). The relaxed volume is 0.9% larger."], "notes_on_the_results": {"notes": ["Relaxed Zr: space group P6_3/mmc, 2 atoms in the primitive cell, 23.48 Å³ per atom, 6.45 g/cm³", "Neighbours: Zr has 12 Zr (6 at 3.19 and 6 at 3.24 Å) [anticuboctahedron].", "Formation energy: 0.000 eV per atom, from hcp Zr (space group P6_3/mmc).", "Magnetism: no moments. No lower state came from starting with parallel or opposed spins.", "Band gap (BEEF-vdW): none, so it is a metal. The density of states at the Fermi level, averaged over about 0.1 eV, is 0.94 per eV per atom."]}, "run_times": {"this_calculation": ["VASP, BEEF-vdW single point, 6 runs (light settings): from 14 s (2 atoms, 1,152 k-points) to 86 s (4 atoms, 576 k-points, spin-polarised) on 16 vCPUs, summing to 4.0 min.", "The learned potential PET-OMat, finite-difference Hessian to precondition DFT's relaxation, 2 runs (2 atoms): 12 to 15 s each on 4 vCPUs (AMD EPYC).", "VASP, BEEF-vdW relaxation, 2 runs (2 atoms): 60 s (1,152 k-points, 4 steps) and 1.9 min (3,179 k-points, 3 steps) on 16 vCPUs (AMD EPYC).", "VASP, BEEF-vdW single point with band energies (2 atoms, 1,152 k-points, bands at 188 k-points): 35 s on 16 vCPUs (AMD EPYC).", "Together these used 2.0 vCPU-hours."]}}